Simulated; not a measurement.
{"formula": "AlN", "space_group": "P6_3mc", "property": "the electronic and static permittivities, Born charges and optical vibrations at Γ", "method": {"name": "the dielectric response, starting from the crystal as relaxed in PBEsol", "program": "our DFT code", "run_in": "PBEsol", "as_run": ["Our DFT code calculated the response to a field and the vibrations at Γ by perturbation theory in PBEsol, for the relaxed crystal."], "by_quantity": ["birefringence: PBEsol, of the electrons alone, at long wavelengths; in size", "refractive index: PBEsol, of the electrons alone, at long wavelengths"], "in_general": "Perturbation theory gives the electronic permittivity and, except in most magnets, the Born charges. Where it can't take the ground state's functional, another stands in. Harmonic vibrations give the ions' part. Against measurements, r²SCAN's electronic permittivity was typically 5% off (HSE06's 2%), at worst 31% high or 66% low, and the top frequency 3%. Across 120 crystals, r²SCAN's static permittivity was typically 4% off below 20, and 21% above. Our DFT code gives the electrons' response and force constants. A repeat uses VASP. Our own scripts take slopes where runs give only forces or Berry phases, impose symmetry and sum rules, find the modes, and apply Gonze and Lee's formulas."}, "notes": ["Our DFT code calculated the response to a field and the vibrations at Γ by perturbation theory in PBEsol, for the relaxed crystal."], "values": {"electronic_permittivity": 4.57, "static_permittivity": 8.7, "refractive_index": 2.138, "birefringence": 0.054, "lowest_optical_vibration_at_Γ_in_cm⁻¹": 235, "highest_vibration_at_Γ_without_the_longitudinal_shift_in_cm⁻¹": 713, "highest_vibration_at_Γ_with_the_longitudinal_shift_in_cm⁻¹": 895}, "structure": {"cell": {"a": 3.114, "c": 4.984}, "sites": [["Al", "2b", "1/3", "2/3", 0], ["N", "2b", "1/3", "2/3", 0.382]], "relaxed_in": "PBEsol", "starting_structure": "a measured one from the Crystallography Open Database"}, "notes_on_the_results": {"notes": ["Electronic permittivity ε∞, with the ions held: 4.50 in the plane of a and b and 4.73 along c, with a mean of 4.57. Well below the gap and above the vibrations, the mean gives a refractive index of 2.138, and the birefringence is 0.054, with the higher index for a field along c.", "Born charges in e, as means over directions: Al +2.58, N −2.58. For a shift and a field along c they are +2.69 and −2.69.", "Static permittivity, with the ions free and the cell held: 8.21 in the plane of a and b and 9.76 along c, with a mean of 8.72. Of the 4.15 that the ions add to the mean, 2.47 comes from the vibration at 662 cm⁻¹ (kinetic energy 66% N and 34% Al) and 1.68 from that at 606 cm⁻¹ (66% N and 34% Al). The polar vibrations' mean frequency, weighted by what each adds and taken over inverse squares, is 638 cm⁻¹.", "Optical vibrations at Γ, without the longitudinal shift, in cm⁻¹: 235 (×2), 542, 606*, 651 (×2), 662* (×2), 713. Those marked * are infrared-active. The lowest one's kinetic energy is 71% Al and 29% N, and the highest one's 100% N. With the field that a long polar wave brings, the highest frequency in any direction is 895 cm⁻¹, and that vibration's kinetic energy is 66% N and 34% Al."]}, "run_times": {"this_calculation": ["Our DFT code, PBEsol DFPT Γ-point phonons, permittivity and Born charges with their ground state (4 atoms, 320 k-points, 384-point k-mesh for the field's response in a reduced basis): 11 s on 4 vCPUs (Intel Xeon)."]}}